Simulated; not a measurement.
{"formula": "Sr3Mn2Sn7", "space_group": "Cmmm", "property": "relaxed structure and formation energy", "method": {"name": "r²SCAN", "program": "dft", "known_error": "On magnetic metals in our tests, it missed measured formation enthalpies by 0.08 eV per atom and volumes by 2% on average. Its competing phases and elements may have used any of our builds. Put on one zero, their energies agreed within 0.13 meV per atom in nine of ten, but about one magnetic run in fifty ended in another state."}, "notes": ["A learned potential took the relaxation's first steps, and DFT finished it. No distortion of lower symmetry was looked for, except any that an order of spins or orbitals brings, so the crystal may be unstable against one.", "The values with spin–orbit coupling rest on a further run, with no atom moved and the spins started along c. All the others leave it out.", "The hull is built from a list of measured and predicted phases of these elements, in the same method. Most of those were relaxed by a learned potential and then loosely by DFT, which in a few left the potential's cell as it was.", "In our tests the cohesive energies of 22 transition metals missed by 0.4 eV per atom on average, and a compound carries its elements' errors in proportion.", "The states at the Fermi level are averaged over about 0.1 eV.", "A label such as Sr1 counts that element's sites, in the structure's order.", "Our list of phases has no other structure of this formula, so none was compared.", "r²SCAN puts grey tin, the reference for Sn, about 0.1 eV per atom too far below white tin, the metal (against the real difference in Mehl et al., arXiv:2010.07168). So a metal's formation energy can be about 0.1 eV too high for each Sn atom, as our fit to measured intermetallics also finds, with a wide scatter. That changes its energy above the hull only where elemental Sn is a competing phase.", "r²SCAN can give a metal moments that are too large, or that the real one lacks, and can choose the wrong order."], "structure": {"cell": {"a": 4.705, "b": 29.13, "c": 4.889}, "sites": [["Sr", "2a", 0, 0, 0], ["Sr", "4j", 0, 0.3178, 0.5], ["Mn", "4i", 0, 0.1294, 0], ["Sn", "2c", 0.5, 0, 0.5], ["Sn", "4i", 0, 0.2216, 0], ["Sn", "4i", 0, 0.4156, 0], ["Sn", "4j", 0, 0.0855, 0.5]], "relaxed_in": "r²SCAN", "before_relaxation": {"source": "a calculated one from the Alexandria database", "space_group": "Cmmm", "cell": {"a": 4.783, "b": 28.542, "c": 4.888}, "sites": [["Sr", "2a", 0, 0, 0], ["Sr", "4j", 0, 0.3166, 0.5], ["Mn", "4i", 0, 0.1267, 0], ["Sn", "2c", 0.5, 0, 0.5], ["Sn", "4i", 0, 0.2203, 0], ["Sn", "4i", 0, 0.4142, 0], ["Sn", "4j", 0, 0.0864, 0.5]]}}, "values": {"formation_energy_eV_per_atom": -0.404, "energy_above_hull_meV_per_atom": 64, "cohesive_energy_eV_per_atom": 3.29, "band_gap_eV": 0.0, "states_at_fermi_level_per_eV_per_atom": 0.36, "unenhanced_sommerfeld_coefficient_mJ_per_K2_per_mol_of_atoms": 0.85, "density_g_per_cm3": 5.96, "volume_Å3_per_atom": 27.92, "magnetic_order": "antiferromagnetic", "kind_of_order_is_decided_in_this_method": true, "net_moment_μB_per_formula_unit": 0.0, "formation_energy_with_spin_orbit_eV_per_atom": -0.405, "band_gap_with_spin_orbit_eV": 0.0, "states_at_fermi_level_with_spin_orbit_per_eV_per_atom": 0.37, "dimensions_of_bonding": 3, "is_polar": false, "nearest_neighbours_Å": {"Mn–Sn": 2.68, "Sr–Sn": 3.39}, "neighbours": {"Sr1": "12 Sn (4 at 3.39, 4 at 3.40 and 4 at 3.49 Å)", "Sr2": "10 Sn at 3.58 to 3.75 Å and 4 Mn at 3.72 Å", "Mn": "5 Sn (1 at 2.68, 2 at 2.69 and 2 at 2.76 Å) and 5 Sr (4 at 3.72 and 1 at 3.77 Å)", "Sn1": "4 Sr at 3.39 Å and 8 Sn (4 at 3.43 and 4 at 3.47 Å) [cuboctahedron]", "Sn2": "1 Mn at 2.68 Å, 2 Sn at 2.88 Å and 6 Sr (4 at 3.58 and 2 at 3.72 Å)", "Sn3 and Sn4": "2 Mn at 2.69 to 2.76 Å (122 to 125° apart), 6 Sn at 3.39 to 3.47 Å and 4 Sr at 3.40 to 3.75 Å [distorted cuboctahedron]"}, "lowest_mixture_of_other_formulas": [{"formula": "SrSn2", "space_group": "P6_3mc", "share_of_atoms": 0.75, "formation_energy_eV_per_atom": -0.604, "structure_is_by_analogy": true}, {"formula": "Mn3Sn2", "space_group": "Pnma", "share_of_atoms": 0.139, "formation_energy_eV_per_atom": -0.062, "structure_is_from": "the Materials Project"}, {"formula": "Mn3Sn", "space_group": "Pm-3m", "share_of_atoms": 0.111, "formation_energy_eV_per_atom": -0.056, "structure_is_by_analogy": true}], "energy_above_that_mixture_meV_per_atom": 64}, "notes_on_the_results": {"notes": ["The formation energy is relative to fcc Sr (ferromagnetic in r²SCAN, unlike the real metal; the moments lower that metal by about 8 meV per Sr atom), antiferromagnetic δ-Mn (lower in r²SCAN than its usual form) and grey Sn.", "The Mn₃Sn in the mixture lies 17 meV per atom below a measured form, which is in space group P6_3/mmc (COD 1522909)."]}, "run_times": {"relaxation_and_ground_state": ["The learned potential PET-OMat, first guess at the structure, which DFT may not use (12 atoms): 11 s on 4 vCPUs (Intel Xeon).", "r²SCAN single point, 3 runs (12 atoms, spin-polarised): from 20 s (30 k-points) to 30 s (100 k-points, light settings) on 4 vCPUs (AMD EPYC), summing to 72 s.", "r²SCAN single point, 14 runs (spin-polarised): from 9 s (12 atoms, 140 k-points, light settings) to 50 s (24 atoms, 144 k-points) on 16 vCPUs, summing to 4.5 min.", "r²SCAN relaxation, 3 runs (spin-polarised): from 27 s (12 atoms, 120 k-points, 6 steps) to 43 s (12 atoms, 384 k-points, 4 steps) on 16 vCPUs (AMD EPYC), summing to 98 s.", "r²SCAN single point with band energies (24 atoms, 144 k-points, bands at 102 k-points, spin-polarised): 2.5 min on 16 vCPUs (AMD EPYC).", "r²SCAN single point with density of states (24 atoms, 36 k-points, 288-point k-mesh for the density of states, spin-polarised): 48 s on 16 vCPUs (AMD EPYC).", "r²SCAN+SOC single point with density of states (24 atoms, 36 k-points, 288-point k-mesh for the density of states): 2.4 min on 16 vCPUs (AMD EPYC).", "Together these used 3.2 vCPU-hours."]}}